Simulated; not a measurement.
{"formula": "TlFe3(CO3)4", "space_group": "C2", "property": "relaxed structure and formation energy", "method": {"name": "r²SCAN+U (U = 2.5 eV on Fe)", "program": "dft", "known_error": "On oxides and halides with a U in our tests, it missed measured formation enthalpies by 0.03 eV per atom and volumes by 1% on average. Its competing phases and elements may have used any of our builds. Put on one zero, their energies agreed within 0.13 meV per atom in nine of ten, but about one magnetic run in fifty ended in another state."}, "notes": ["The values with spin–orbit coupling rest on a further run, with no atom moved and the spins started along c. All the others leave it out.", "The hull is built from a list of measured and predicted phases of these elements, in the same method. Most of those were relaxed by a learned potential and then loosely by DFT, which in a few left the potential's cell as it was.", "The energies of the metals with a U, and of O₂, F₂ and Cl₂, each have a shift that is fitted to measured formation enthalpies.", "A label such as Fe1 counts that element's sites, in the structure's order.", "Our list of phases has no other structure of this formula, so none was compared.", "Its gap is called direct or indirect in the zone of the magnetic cell, which is twice as large as the crystal's primitive cell and folds its bands.", "In our tests on oxides, the gap in r²SCAN with a U missed measured ones by 0.5 eV on average, and was about as often too wide as too narrow.", "r²SCAN+U can choose the wrong magnetic order, or give one to a crystal that really has none.", "With a U, an order of the d orbitals can distort a crystal far more than it really does."], "caution": "Some of these results are doubtful; see the notes after them.", "structure": {"cell": {"a": 7.963, "b": 9.474, "c": 6.203, "beta": 108.3}, "sites": [["Tl", "2a", 0, 0, 0], ["Fe", "2a", 0, 0.442, 0], ["Fe", "4c", 0.227, 0.7579, 0.5465], ["C", "2b", 0, 0.0239, 0.5], ["C", "2b", 0, 0.4788, 0.5], ["C", "4c", 0.2207, 0.7166, 0.0423], ["O", "2b", 0, 0.6115, 0.5], ["O", "2b", 0, 0.8852, 0.5], ["O", "4c", 0.0495, 0.4073, 0.35], ["O", "4c", 0.1217, 0.0858, 0.4456], ["O", "4c", 0.176, 0.5865, 0.9952], ["O", "4c", 0.1913, 0.7824, 0.2013], ["O", "4c", 0.1977, 0.28, 0.0851]], "relaxed_in": "r²SCAN+U (U = 2.5 eV on Fe)", "before_relaxation": {"source": "a calculated one from the Alexandria database", "space_group": "R32", "cell": {"a": 9.807, "c": 8.202}, "sites": [["Tl", "3a", 0, 0, 0], ["Fe", "9d", 0.5422, 0, 0], ["C", "3b", 0, 0, 0.5], ["C", "9e", 0.4577, 0, 0.5], ["O", "9e", 0.5903, 0, 0.5], ["O", "9e", 0.8673, 0, 0.5], ["O", "18f", 0.0071, 0.2094, 0.1841]]}}, "values": {"formation_energy_eV_per_atom": -1.509, "energy_above_hull_meV_per_atom": 53, "band_gap_eV": 0.46, "gap_is_direct": true, "least_direct_gap_eV": 0.46, "density_g_per_cm3": 4.57, "volume_Å3_per_atom": 11.11, "magnetic_order": "antiferromagnetic", "kind_of_order_is_decided_in_this_method": true, "net_moment_μB_per_formula_unit": 0.0, "formation_energy_with_spin_orbit_eV_per_atom": -1.499, "band_gap_with_spin_orbit_eV": 0.46, "dimensions_of_bonding": 3, "is_polar": true, "nearest_neighbours_Å": {"C–O": 1.25, "Fe–O": 1.97, "Tl–O": 2.63}, "neighbours": {"Tl": "8 O at 2.63 to 3.04 Å [4 more O at 3.29 to 3.35 Å]", "Fe1": "6 O (2 at 1.97, 2 at 2.11 and 2 at 2.14 Å) [FeO₆ octahedron, angles 75 to 103°]", "Fe2": "6 O at 2.02 to 2.22 Å [FeO₆ octahedron, uneven bonds, angles 73 to 105°]", "C1, C2 and C3": "3 O at 1.25 to 1.32 Å", "O1, O2 and O3": "1 C at 1.26 to 1.31 Å and 2 Fe at 2.11 to 2.22 Å", "O4, O5 and O6": "1 C at 1.25 to 1.29 Å, 1 Fe at 1.97 to 2.08 Å (C–O–Fe 139 to 150°) and 1 Tl at 2.63 to 2.75 Å", "O7": "1 C at 1.32 Å, 2 Fe at 2.14 and 2.18 Å and 1 Tl at 3.04 Å"}, "shortest_distances_of_other_pairs_Å": {"Tl–C": 3.1, "Fe–Fe": 3.44, "Tl–Fe": 3.84}, "lowest_mixture_of_other_formulas": [{"formula": "FeCO3", "space_group": "C2/c", "share_of_atoms": 0.5, "formation_energy_eV_per_atom": -1.61, "structure_is_from": "the Materials Project"}, {"formula": "TlFe(CO3)2", "space_group": "R-3", "share_of_atoms": 0.5, "formation_energy_eV_per_atom": -1.514, "structure_is_by_analogy": true}], "energy_above_that_mixture_meV_per_atom": 53}, "notes_on_the_results": {"notes": ["DFT reaches this structure both by itself and after a learned potential has taken the relaxation's first steps. No distortion of lower symmetry was looked for, except any that an order of spins or orbitals brings, so the crystal may be unstable against one.", "The crystal's relaxation began in space group R32 with 20 atoms in the primitive cell, and didn't keep that symmetry.", "Through its 8 O, Tl shares edges with 3 Fe and 2 C, and corners with 4 Fe and 4 C. Through its 6 O, Fe1 shares edges with 1 Tl and 2 Fe, and corners with 2 Tl and 6 C. Through its 6 O, Fe2 shares edges with 1 Tl and 2 Fe, and corners with 1 Tl and 6 C. Through its 3 O, C1 shares corners with 2 Tl and 4 Fe. Through its 3 O, C2 shares corners with 6 Fe. Through its 3 O, C3 shares an edge with 1 Tl, and corners with 1 Tl and 4 Fe.", "The formation energy is relative to hcp Tl, Fe's fitted energy, graphite and O₂'s fitted energy.", "The pattern of the opposed spins is in doubt, since the order that was lowest in rougher runs seems to lack a change of structure by which the ground state gained.", "Against the structure on which the magnetic orders were first compared, the lowest one's relaxation strains the crystal by up to 1.7% and shifts atoms by up to 0.18 Å.", "Occupations of the d shells' natural orbitals, out of 1 for each spin, with U = 2.5 eV on Fe: Fe1, majority 1.00 × 3, 0.99 × 2 and minority 0.23 × 2, 0.11, 0.09, 0.08; Fe2, majority 1.00 × 3, 0.99 × 2 and minority 0.98, 0.11, 0.07, 0.03, 0.02.", "The electrons with a U may settle in several states, and this is the lowest that a search found in this cell. The orbitals with a U have less symmetry than the starting structure, and the atoms were free to follow.", "Spin–orbit coupling changes the gap by at most a third, and on average narrows the direct gaps by under a third of the least one, so the bands are taken not to be inverted by it. Its band edges weren't searched for again with spin–orbit coupling, so its gap with that may be too wide."]}, "run_times": {"relaxation_and_ground_state": ["The learned potential PET-OMat, first guess at the structure, which DFT may not use (20 atoms): 17 s on 4 vCPUs (AMD EPYC).", "r²SCAN+U single point, 13 runs: from 7 s (20 atoms, 100 k-points, light settings) to 35 s (40 atoms, 12 k-points, spin-polarised, light settings) on 4 vCPUs (AMD EPYC), summing to 3.8 min.", "r²SCAN+U single point, 11 runs (spin-polarised, light settings): from 9 s (40 atoms, 50 k-points) to 73 s (40 atoms, 56 k-points) on 16 vCPUs, summing to 6.8 min.", "r²SCAN+U search for the lowest filling of the orbitals, 4 runs (spin-polarised, light settings): from 1.9 min (20 atoms, 12 k-points) to 3.1 min (20 atoms, 3×3×3 k-mesh) on 4 vCPUs (AMD EPYC), summing to 10 min.", "r²SCAN+U relaxation, 11 runs (spin-polarised): from 20 s (20 atoms, 448 k-points, 2 steps) to 12 min (40 atoms, 256 k-points, 7 steps) on 16 vCPUs, summing to 32 min.", "r²SCAN+U single point with band energies, 3 runs (40 atoms, spin-polarised): from 20 s (30 k-points, bands at 11 k-points) to 2.6 min (256 k-points, bands at 107 k-points) on 16 vCPUs (AMD EPYC), summing to 4.6 min.", "r²SCAN+U+SOC single point with band energies (40 atoms, 30 k-points, bands at 11 k-points): 75 s on 16 vCPUs (AMD EPYC).", "Together these used 13 vCPU-hours."]}}